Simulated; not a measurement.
{"formula": "TlMgAsO4·6H2O", "space_group": "Pmn2_1", "property": "orbital make-up of the electronic states", "method": {"name": "r²SCAN+rVV10, with Löwdin's projections of the states", "program": "our DFT code", "known_error": "In our tests on 61 crystals, our DFT code and VASP agreed within 0.05 eV on a centre and 1 point on a share nine times in ten, but another choice of orbitals often changes a share by 10 to 60% of itself, and typically moves a centre by 0.1 eV, or by 0.3 for an early metal's d and 0.7 for a metal's p."}, "notes": ["Our DFT code projects the states on free atoms' orbitals, made orthogonal by Löwdin's method, and our own script averages over energy, so counts and shares are approximate.", "A shell's centre is the mean energy of the middle 80% of its filled states, over all its element's atoms, and its marks are the means around their 10% and 90% points. Its count includes its share of the bonds, so a formally empty shell has one too.", "What a shell has below the lowest energy that is counted, as in the 2s bands of N, O and F, is left out, so its count can be short.", "Energies are from the valence-band top, and states are counted down to −12 eV, or −17 for Tl 6s and As 4s. A shell may have gaps between its marks, so its centre is a mean and needn't be a level. Weight in a distant band can pull a mark far out, and the centre too.", "The shares of the highest filled and the lowest empty state are means over any states that are degenerate with them. Those within 0.3 eV can differ, since a flatter band nearby can outweigh that state.", "The rest of the states lies in shells that aren't named, such as most elements' outer s, or in no orbital, as between the atoms. Most metals' empty p shells aren't projected on, so their neighbours' counts and shares take in part of that weight.", "These states are calculated without spin–orbit coupling, which would split Tl 6p.", "The remaining notes are on the crystal's structure and ground state.", "The gap in r²SCAN+rVV10 is typically 20 to 30% too narrow, by our tests.", "With spin–orbit coupling a gap in r²SCAN+rVV10 is usually too narrow, so it needn't be nearer the real one than the gap without."], "structure": {"cell": {"a": 6.921, "b": 6.157, "c": 11.236}, "sites": [["Tl", "2a", 0, 0.1324, -0.0014], ["Mg", "2a", 0, 0.1169, 0.6564], ["H", "2a", 0, 0.6674, 0.6252], ["H", "2a", 0, 0.7771, 0.4967], ["H", "4b", 0.1148, 0.4952, 0.7736], ["H", "4b", 0.1774, 0.6901, 0.0835], ["H", "4b", 0.1799, 0.8934, 0.3052], ["H", "4b", 0.204, 0.2812, 0.465], ["H", "4b", 0.2417, 0.8669, 0.7891], ["As", "2a", 0, 0.5115, 0.2854], ["O", "2a", 0, 0.4312, 0.7324], ["O", "2a", 0, 0.5431, 0.1366], ["O", "2a", 0, 0.7589, 0.3524], ["O", "2a", 0, 0.8068, 0.5839], ["O", "4b", 0.2013, 0.3791, 0.33], ["O", "4b", 0.2042, 0.0216, 0.7792], ["O", "4b", 0.2234, 0.2149, 0.5449]], "relaxed_in": "r²SCAN+rVV10", "starting_structure": "a calculated one from the Materials Project"}, "values": {"filled_shells": {"Tl 6s": {"electrons_per_atom": 2.0, "centre_eV": -2.4, "lower_mark_eV": -3.9, "upper_mark_eV": -0.1}, "Tl 6p": {"electrons_per_atom": 0.5, "centre_eV": -1.88, "lower_mark_eV": -4.3, "upper_mark_eV": -1.0}, "H 1s": {"electrons_per_atom": 0.4, "centre_eV": -6.49, "lower_mark_eV": -7.6, "upper_mark_eV": -3.9}, "As 4s": {"electrons_per_atom": 0.5, "centre_eV": -7.92, "lower_mark_eV": -8.4, "upper_mark_eV": -5.9}, "As 4p": {"electrons_per_atom": 1.2, "centre_eV": -3.88, "lower_mark_eV": -5.9, "upper_mark_eV": -2.7}, "O 2p": {"electrons_per_atom": 5.0, "centre_eV": -2.88, "lower_mark_eV": -6.9, "upper_mark_eV": -0.5}}, "shares_within_0.3_eV_of_the_valence_band_top_percent": {"O 2p": 85, "Tl 6s": 13, "H 1s": 1, "the rest": 1}, "shares_within_0.3_eV_of_the_conduction_band_bottom_percent": {"Tl 6p": 63, "O 2p": 9, "H 1s": 9, "As 4s": 4, "As 4p": 1, "the rest": 14}, "shares_of_the_highest_filled_state_percent": {"O 2p": 78, "Tl 6s": 20, "the rest": 1}, "shares_of_the_lowest_empty_state_percent": {"Tl 6p": 59, "O 2p": 10, "H 1s": 9, "As 4s": 6, "the rest": 15}}, "ground_state": {"method": "r²SCAN+rVV10", "program": "our DFT code", "energy_above_hull_meV_per_atom": 0, "magnetic_order": "none"}, "run_times": {"this_property": ["Our DFT code, r²SCAN+rVV10 single point with density of states (50 atoms, 48 k-points, 360-point k-mesh for the density of states): 95 s on 16 vCPUs (AMD EPYC)."]}}